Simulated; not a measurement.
{"formula": "Ba3Au4", "space_group": "Cmcm", "property": "optical response and colour of a metal", "method": {"name": "r²SCAN", "program": "dft", "known_error": "In our tests on 21 metals, its reflectance near 633 nm missed the measured one by 4 percentage points in the median, but by 19 to 28 in copper, TiN and AuAl₂, and in an earlier test by 38 in VN."}, "notes": ["The spectrum is that of independent particles, without local fields or spin–orbit coupling. The free electrons' damping isn't calculated, but taken as 0.1 eV. The transitions between bands are smeared by 0.1 eV, and their lifetimes, which would smooth peaks and dips, are left out.", "A reflectance is a flat surface's at normal incidence, and the colour is that of its mirror reflection in daylight. They and ε are means over polarisations. The film is free-standing and has that mean ε, and the sunlight is AM1.5G. The sphere is far smaller than the wavelength, and a value for a range is a mean over photon energy.", "r²SCAN puts the filled d bands of Au too high, so any transitions from them begin too low, in a true metal by some tenths of an eV.", "The lowest plasmon is taken as the first energy at which ε₁ rises through zero with an ε₂ under 2, or under 5 if that zero is sharp. The strongest peak of energy loss can lie far higher."], "caution": "The crystal's structure or ground state is in some doubt; see the notes after the results.", "structure": {"cell": {"a": 4.523, "b": 11.692, "c": 16.266}, "sites": [["Ba", "4c", 0, 0.0571, 0.25], ["Ba", "8f", 0, 0.3283, 0.0961], ["Au", "4a", 0, 0, 0], ["Au", "4c", 0, 0.7714, 0.25], ["Au", "8f", 0, 0.3887, 0.6021]], "relaxed_in": "r²SCAN", "starting_structure": "a calculated one from the Alexandria database"}, "values": {"unscreened_plasma_energy_of_free_electrons_eV": 2.85, "least_unscreened_plasma_energy_over_polarisations_eV": 2.78, "polarisation_of_plasmon_and_onset": "none, as they are those of the mean ε", "lowest_plasmon_eV": 7.8, "interband_onset_eV": null, "reflectance_percent": {"450 nm": 41, "550 nm": 50, "633 nm": 55, "650 nm": 54}, "permittivity_at_633_nm": {"ε1": -4.2, "ε2": 14}, "interband_ε2": {"0.5 eV": 42, "0.75 eV": 28, "1 eV": 22, "1.25 eV": 19, "1.5 eV": 17, "2 eV": 13, "3 eV": 6.3, "5 eV": 5.8}, "plasmonic_quality_−ε1/ε2_at_633_nm": 0.31, "colour_CIELAB": {"L*": 76, "a*": 2, "b*": 9, "C*": 9}, "sunlight_absorbed_by_an_opaque_piece_percent": 48, "daylight_through_a_10_nm_film_percent": 40, "width_of_hyperbolic_range_eV": 0.0, "absorption_of_a_small_sphere_in_water_um2_per_um3": {"400 to 700 nm": 30, "700 to 1350 nm": 8.0}, "mean_interband_ε2_from_800_to_2500_nm": 24}, "ground_state": {"method": "r²SCAN", "program": "dft", "energy_above_hull_meV_per_atom": 40, "magnetic_order": "none"}, "notes_on_the_results": {"notes": ["The free electrons' plasma energy is 2.85 eV (3.0 along a, 2.8 along b and 2.8 along c). The mean ε₁ first rises through zero at 3.52 eV, but with an ε₂ of 4.1 that is too damped to count as a plasmon. With such a loss a zero counts only if its width is under a fifth of its energy, and this one's width is 1.89 eV. The lowest zero that is sharp, or has little loss, is the plasmon at 7.80 eV. By axis, the lowest plasmons are: 7.92 eV (a zero at 0.87 eV is too damped) along a, 7.99 eV (a zero at 1.68 eV is too damped) along b and 7.61 eV (a zero at 2.43 eV is too damped) along c.", "Up to 8 eV, the mean ε₂ of the transitions between bands has a local peak of 6.5 at 5.4 eV. It is already over 1 at 0.3 eV, the lowest energy that is looked at, so no onset is given. A clear window, in which it stays under 1 just above the plasmon, is looked for only where the plasmon lies under 5 eV.", "At 633 nm, by axis, ε is −8.7 + 18i along a, 1.5 + 13i along b and −5.4 + 11i along c. Depending on the polarisation, it reflects 63% along a, 44% along b and 56% along c, a contrast of 19 points.", "Between 0.5 and 5 eV, a small sphere of it in water absorbs with its most prominent peak at 3.40 eV, where its cross-section for each volume is 56 μm² per μm³ and ε is −0.86 + 3.9i for the polarisation that absorbs most. The sphere's plasmon needs ε₁ near −3.5 and a small ε₂.", "From 0.88 eV to 1.65 eV, ε₁ is negative for one polarisation and positive for another, and that is the widest of several such stretches. But to count as hyperbolic it has to be larger in size than ε₂ in both, and no such range is 0.05 eV wide. Within that stretch it comes nearest at 1.28 eV, where ε is 6.9 + 20i along a, −2.3 + 16i along b and −8.0 + 20i along c.", "The remaining notes are on the crystal's structure and ground state.", "Another structure of this formula, one built by analogy with a form of Ba₃PdAu₃, in space group Immm, lies 38 meV per atom below the crystal."]}, "run_times": {"this_property": ["r²SCAN single point with independent-particle optics (14 atoms, 160 k-points, 40-point k-mesh for the optics, 254 bands, k·p interpolation between the k-points): 3.4 min on 4 vCPUs (Intel Xeon)."]}}